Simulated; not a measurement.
{"material": "amorphous In₃₈Sn₃₅Zn₂₇ oxide", "family": "amorphous oxide semiconductors", "design": {"base": "Sn", "second": "Zn", "second_percent": 27, "third": "In", "third_percent": 38, "fourth": null, "fourth_percent": 0}, "nominal_atomic_percent": {"In": 14.96, "O": 60.63, "Sn": 13.78, "Zn": 10.63}, "method": "One cell of this glass, which learned potentials quenched from the melt and DFT then relaxed. One cell's values scatter about the glass's. Springs kept the hot anions from pairing. So fast a quench leaves more disorder than a real glass has, and the composition may really crystallise or unmix. VASP then calculated the cells in r²SCAN+rVV10 at one k-point, without spin. A cell counts as relaxed if no force is over 0.15 eV/Å. A learned potential proposes how the ions follow a strain or a field, and directions in which it slides are pinned. That can leave one cell's modulus a fifth too high. The moduli are Voigt's averages, an upper bound. Neighbours are counted within 1.32 times the cation's usual distance to its three nearest anions, and their means are over the cations. The mean bond length averages each kind of bond's median. The formation energy is from the elements' crystals and molecules, whose runs had their own cutoff and k-meshes, with no correction. The electrons' responses are plain r²SCAN's. ε∞ is from our DFT code, by perturbation theory on a 3×3×3 mesh, with the cells as VASP had relaxed them. The ions' part of κ is VASP's, with Born charges from a finite field at one k-point. The spectrum is VASP's, of independent electrons on a 3×3×3 mesh, with the empty bands raised by HSE06's shift. Tauc's line is fitted where α is 30,000 to 200,000 per cm, and no gap is given where it ends well below the cells' lowest transitions. The index is at 633 nm, from our DFT code's ε∞, with that spectrum's dispersion.", "check_against_measurements": {"summary": "Against measurements on dense films and bulk glasses of oxides and oxynitrides, this method's mean error, and its root-mean-square error in a change, were: density 1% low and 5% (45 cases); Young's modulus 18% low and 21% (29 cases); index 1% high and 3% (34 cases); dielectric constant κ 3% low and 37% (76 cases); Tauc gap 13% low and 23% (31 cases, and 1 with no value). Over amorphous materials of all sorts, they were 1% high and 2% for 50 bond lengths, and 1% high and 13% for 53 coordination numbers. No formation energy or thermal conductivity was compared. Those cases had ε∞ from VASP's finite field at one k-point, so the index and κ with our DFT code's ε∞ haven't been compared with measurements.", "properties": {"density": {"bar": "met", "least_change_taken_as_resolved": "12%"}, "Young's modulus": {"bar": "missed, with an error in a change of 21% (23% among films), against a bar of 11% and 64% for predicting no change", "least_change_taken_as_resolved": "26%"}, "refractive index": {"bar": "missed, with an error in a change of 4.1% among films, against a bar of 3.5% and 19% for predicting no change", "least_change_taken_as_resolved": "7%"}, "dielectric constant κ": {"bar": "missed, with an error in a change of 37% (45% among films), against a bar of 15% and 90% for predicting no change", "least_change_taken_as_resolved": "57%"}, "mean bond length": {"bar": "missed, with an error in a change of 2.7% among films, against a bar of 2% and 22% for predicting no change", "least_change_taken_as_resolved": "4%"}, "mean coordination number": {"bar": "missed, with an error in a change of 13% (15% among films), against a bar of 10% and 69% for predicting no change", "least_change_taken_as_resolved": "17%"}}}, "atoms_in_the_cell": {"In": 16, "O": 62, "Sn": 14, "Zn": 10}, "density_g_per_cm3": 6.584, "youngs_modulus_gpa": 129.655, "mean_coordination": 5.45, "mean_bond_length_angstrom": 2.099, "formation_energy_ev_per_atom": -1.743, "static_dielectric_constant": 15.104, "refractive_index": 2.17, "bulk_modulus_gpa": 123.558, "shear_modulus_gpa": 48.922, "electronic_dielectric_constant": 4.427, "hse06_gap_between_levels_at_gamma_ev": 2.165, "failures": [], "structure_from_the_learned_potential": {"cubic_cell_side_angstrom": 10.918, "positions_angstrom": {"In": [[8.133, 5.095, 9.52], [2.85, 6.283, 5.072], [2.495, 6.811, 8.23], [9.027, 9.663, 4.218], [4.56, 8.631, 3.239], [0.281, 0.932, 6.455], [0.745, 3.485, 3.821], [5.982, 10.894, 8.153], [2.515, 0.9, 3.374], [3.936, 10.449, 0.412], [3.235, 1.713, 8.916], [8.705, 5.336, 5.672], [5.23, 7.899, 9.311], [3.223, 9.552, 6.362], [8.206, 2.462, 7.422], [5.57, 4.941, 7.525]], "O": [[10.6, 2.136, 10.86], [1.245, 5.005, 8.115], [9.13, 7.083, 9.19], [7.693, 8.893, 5.596], [10.276, 4.663, 10.137], [5.051, 9.034, 5.373], [5.569, 4.005, 5.476], [0.494, 4.7, 1.898], [6.642, 8.966, 8.209], [9.468, 0.668, 5.261], [1.319, 10.194, 7.188], [10.396, 5.079, 4.471], [6.881, 2.907, 3.207], [4.09, 0.521, 7.108], [9.107, 4.553, 7.706], [8.458, 3.243, 5.537], [0.115, 9.418, 4.555], [4.459, 3.441, 2.729], [7.33, 5.914, 4.089], [3.131, 5.372, 1.313], [10.055, 1.77, 8.112], [1.101, 7.704, 9.783], [6.727, 3.463, 8.555], [9.061, 5.663, 1.576], [4.661, 6.569, 4.066], [5.465, 9.183, 10.861], [5.002, 0.95, 9.717], [6.111, 5.778, 1.729], [4.934, 3.482, 10.868], [1.76, 2.526, 2.296], [3.643, 6.621, 10.043], [10.543, 10.075, 10.309], [7.954, 3.586, 0.084], [1.537, 2.275, 7.767], [9.814, 2.621, 2.773], [2.29, 4.342, 5.021], [9.296, 7.733, 3.286], [3.503, 8.828, 8.401], [7.644, 0.984, 9.069], [6.636, 8.516, 2.884], [1.142, 10.693, 2.122], [4.003, 6.119, 6.985], [9.612, 9.575, 7.69], [9.846, 7.078, 6.533], [1.515, 7.011, 3.504], [0.357, 7.654, 1.322], [5.037, 10.427, 2.301], [2.832, 9.745, 4.14], [8.276, 8.4, 0.732], [2.248, 3.125, 10.206], [7.111, 6.433, 6.798], [6.599, 1.13, 6.392], [4.075, 3.22, 7.53], [1.363, 1.745, 4.913], [6.194, 6.004, 9.45], [2.982, 8.523, 1.605], [2.281, 0.135, 10.173], [3.788, 1.391, 1.395], [1.932, 7.694, 6.347], [6.787, 1.024, 0.993], [4.505, 1.193, 4.311], [7.472, 0.207, 3.607]], "Sn": [[10.013, 8.194, 10.657], [10.612, 6.257, 2.874], [8.289, 8.116, 7.407], [6.516, 2.282, 10.346], [2.231, 6.948, 0.555], [3.145, 3.352, 1.112], [5.535, 1.524, 2.522], [9.795, 3.714, 1.038], [8.46, 1.951, 4.052], [4.859, 2.169, 5.996], [0.419, 3.196, 9.232], [1.33, 8.956, 3.024], [5.745, 4.742, 3.511], [7.671, 6.983, 2.215]], "Zn": [[9.399, 0.085, 9.032], [5.08, 5.406, 0.135], [2.271, 3.845, 6.823], [10.497, 5.934, 8.002], [0.182, 8.663, 6.382], [0.67, 0.591, 0.473], [6.253, 7.389, 5.251], [1.593, 9.631, 9.061], [6.401, 10.409, 5.137], [6.8, 9.834, 1.255]]}}, "structure_relaxed_by_dft": {"cubic_cell_side_angstrom": 10.907, "positions_angstrom": {"In": [[8.127, 5.089, 9.507], [2.845, 6.27, 5.06], [2.499, 6.819, 8.22], [9.016, 9.656, 4.222], [4.553, 8.622, 3.23], [0.287, 0.925, 6.451], [0.746, 3.471, 3.815], [5.971, 10.874, 8.143], [2.516, 0.891, 3.363], [3.939, 10.439, 0.401], [3.227, 1.711, 8.905], [8.701, 5.331, 5.672], [5.236, 7.889, 9.314], [3.22, 9.544, 6.358], [8.203, 2.449, 7.405], [5.568, 4.937, 7.513]], "O": [[10.585, 2.139, 10.842], [1.256, 5.014, 8.113], [9.108, 7.077, 9.183], [7.684, 8.892, 5.596], [10.284, 4.68, 10.132], [5.04, 9.018, 5.367], [5.555, 4.004, 5.467], [0.502, 4.697, 1.89], [6.639, 8.952, 8.204], [9.454, 0.68, 5.27], [1.326, 10.183, 7.188], [10.384, 5.063, 4.464], [6.867, 2.904, 3.202], [4.081, 0.521, 7.096], [9.112, 4.539, 7.702], [8.425, 3.248, 5.526], [0.112, 9.413, 4.556], [4.438, 3.442, 2.736], [7.329, 5.902, 4.084], [3.127, 5.369, 1.325], [10.046, 1.768, 8.106], [1.087, 7.683, 9.764], [6.722, 3.452, 8.538], [9.051, 5.655, 1.572], [4.653, 6.559, 4.053], [5.477, 9.176, 10.855], [4.994, 0.944, 9.706], [6.112, 5.768, 1.72], [4.931, 3.47, 10.864], [1.736, 2.505, 2.275], [3.64, 6.615, 10.036], [10.541, 10.065, 10.305], [7.953, 3.574, 0.078], [1.535, 2.278, 7.749], [9.796, 2.624, 2.766], [2.292, 4.327, 5.004], [9.29, 7.727, 3.288], [3.517, 8.82, 8.394], [7.632, 0.974, 9.057], [6.629, 8.504, 2.89], [1.124, 10.678, 2.124], [3.983, 6.089, 6.97], [9.611, 9.561, 7.695], [9.837, 7.068, 6.524], [1.511, 7.004, 3.507], [0.355, 7.643, 1.32], [5.028, 10.418, 2.302], [2.824, 9.729, 4.136], [8.272, 8.394, 0.733], [2.24, 3.129, 10.194], [7.101, 6.424, 6.794], [6.59, 1.136, 6.383], [4.079, 3.218, 7.536], [1.365, 1.73, 4.903], [6.191, 5.994, 9.437], [2.977, 8.514, 1.59], [2.276, 0.142, 10.166], [3.783, 1.39, 1.391], [1.938, 7.686, 6.336], [6.786, 1.026, 0.989], [4.509, 1.186, 4.307], [7.475, 0.201, 3.595]], "Sn": [[10.005, 8.182, 10.643], [10.603, 6.248, 2.873], [8.281, 8.109, 7.398], [6.509, 2.278, 10.328], [2.224, 6.936, 0.552], [3.13, 3.348, 1.111], [5.524, 1.525, 2.513], [9.787, 3.714, 1.032], [8.448, 1.952, 4.046], [4.849, 2.169, 5.99], [0.416, 3.202, 9.214], [1.32, 8.946, 3.023], [5.734, 4.74, 3.504], [7.666, 6.975, 2.216]], "Zn": [[9.39, 0.092, 9.033], [5.071, 5.396, 0.131], [2.28, 3.861, 6.822], [10.493, 5.944, 8.013], [0.188, 8.645, 6.377], [0.673, 0.606, 0.483], [6.248, 7.383, 5.241], [1.556, 9.632, 9.065], [6.377, 10.404, 5.124], [6.81, 9.831, 1.266]]}}, "run_times": ["r²SCAN response to a field in our DFT code, 4 runs (99 to 104 atoms): 27 to 36 s each on one H100."]}